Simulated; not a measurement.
{"formula": "SrAg3In4", "space_group": "P4/mmm", "property": "Bader charges", "method": {"name": "r²SCAN, with Bader's analysis of the density", "program": "our DFT code", "known_error": "In our tests on over 100 crystals, our DFT code's and VASP's mean charges of an element differed by 0.01 e in the median, and by about 0.3 e at most, in perchlorates, where our DFT code's match a calculation with all the electrons."}, "notes": ["Sites are numbered by element in the order of the structure's list, and are given only where an element's atoms differ by 0.05 e or more.", "A Bader charge is not an oxidation state: in a salt it's usually smaller, and in an alloy it also counts how the atoms share the space.", "Our own script averages the atoms' charges, and gives any maximum of the density on a bond between two like atoms of a non-metal or metalloid to those atoms.", "Electrons between the atoms, as in an electride, count as an atom's unless the density has a maximum there."], "structure": {"cell": {"a": 4.612, "c": 9.347}, "sites": [["Sr", "1a", 0, 0, 0], ["Ag", "1b", 0, 0, 0.5], ["Ag", "2h", 0.5, 0.5, 0.1445], ["In", "4i", 0, 0.5, 0.3221]], "relaxed_in": "r²SCAN", "starting_structure": "a calculated one from the Alexandria database"}, "values": {"mean_charges_e": {"Sr": 1.43, "Ag": -0.69, "In": 0.16}, "charges_of_unlike_sites_e": {"Ag1": -0.62, "Ag2": -0.72}, "mean_basin_volumes_Å3": {"Sr": 21.4, "Ag": 25.6, "In": 25.2}}, "ground_state": {"method": "r²SCAN", "program": "our DFT code", "energy_above_hull_meV_per_atom": 52, "magnetic_order": "none"}, "run_times": {"this_property": ["Our DFT code, r²SCAN single point with Bader charges (8 atoms, 432 k-points): 24 s on 4 vCPUs (AMD EPYC)."]}}